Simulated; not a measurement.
{"formula": "KNa2NiO2", "space_group": "I4/mmm", "property": "Bader charges", "method": {"name": "r²SCAN, with Bader's analysis of the density", "program": "our DFT code", "known_error": "In our tests on over 100 crystals, our DFT code's and VASP's mean charges of an element differed by 0.01 e in the median, and by about 0.3 e at most, in perchlorates, where our DFT code's match a calculation with all the electrons."}, "notes": ["A Bader charge is not an oxidation state: in a salt it's usually smaller, and in an alloy it also counts how the atoms share the space.", "Our own script averages the atoms' charges, and gives any maximum of the density on a bond between two like atoms of a non-metal or metalloid to those atoms.", "The remaining notes are on the crystal's structure and ground state.", "r²SCAN can choose the wrong magnetic order, or give one to a crystal that really has none."], "caution": "The crystal's structure or ground state is in some doubt; see the notes after the results.", "values": {"mean_charges_e": {"K": 0.75, "Na": 0.85, "Ni": 0.25, "O": -1.35}, "mean_basin_volumes_Å3": {"K": 20.6, "Na": 8.8, "Ni": 23.2, "O": 17.8}}, "structure": {"cell": {"a": 4.621, "c": 9.083}, "sites": [["K", "2a", 0, 0, 0], ["Na", "4d", 0, 0.5, 0.25], ["Ni", "2b", 0, 0, 0.5], ["O", "4e", 0, 0, 0.3069]], "relaxed_in": "r²SCAN", "starting_structure": "a calculated one from the Materials Cloud three-dimensional crystals database, as copied in the data set Massive Atomic Diversity"}, "ground_state": {"method": "r²SCAN", "program": "our DFT code", "energy_above_hull_meV_per_atom": 18, "magnetic_order": "antiferromagnetic", "kind_of_order_is_decided_in_this_method": false}, "notes_on_the_results": {"notes": ["The remaining notes are on the crystal's structure and ground state.", "The magnetic order is undecided, since the lowest states are too close to rank with confidence.", "The gap depends on the order: in r²SCAN and on the same k-points, another state, with a net moment of 1.0 μB per formula unit, has a gap that is 0.10 eV narrower.", "In its magnetic order, a distortion shifts atoms by up to 0.03 Å, which is averaged out in the structure that is given.", "Without a U, the gap in r²SCAN of a compound with moments on an open d shell can be several times too narrow."]}, "run_times": {"this_property": ["Our DFT code, r²SCAN single point with Bader charges (12 atoms, 256 k-points, spin-polarised): 32 s on 16 vCPUs (AMD EPYC)."]}}